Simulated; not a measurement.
{"formula": "Ta2Mn2Ir2GaAl", "space_group": "P-4m2", "property": "electric field gradients and quadrupole couplings", "method": {"name": "r²SCAN", "program": "dft", "known_error": "These runs use's own PAW data, which differ from the ground state's."}, "notes": ["The gradients are for atoms at rest. Vzz is the tensor's principal value of largest size. A coupling is the size of eQVzz/h, for the isotope's tabulated quadrupole moment Q (Stone, IAEA, INDC(NDS)-0833, 2021). A site's number counts its element's sites in the structure's order.", "Spin–orbit coupling is left out, which can move the gradients at and beside Ta and Ir. In our tests it moved some heavy elements' by next to nothing, and Bi's in Bi₂Se₃ by over half.", "The remaining notes are on the crystal's structure and ground state.", "In an intermetallic compound, boride, carbide or silicide of a transition metal, the gap in r²SCAN can be too wide as well as too narrow."], "caution": "Some of these results are doubtful; see the notes after them.", "structure": {"cell": {"a": 4.3, "c": 6.083}, "sites": [["Ta", "1a", 0, 0, 0], ["Ta", "1c", 0.5, 0.5, 0.5], ["Mn", "2g", 0, 0.5, 0.25], ["Ir", "2g", 0, 0.5, 0.7473], ["Ga", "1b", 0.5, 0.5, 0], ["Al", "1d", 0, 0, 0.5]], "relaxed_in": "r²SCAN", "starting_structure": "a calculated one from the Open Quantum Materials Database"}, "values": {"sites": {"Ta1": {"Vzz_1e21_V_per_m2": -5.45, "asymmetry": 0.0, "isotope": "181Ta", "quadrupole_coupling_size_MHz": 417, "highest_NQR_line_MHz": 89.4}, "Ta2": {"Vzz_1e21_V_per_m2": 5.49, "asymmetry": 0.0, "isotope": "181Ta", "quadrupole_coupling_size_MHz": 421, "highest_NQR_line_MHz": 90.2}, "Mn": {"Vzz_1e21_V_per_m2": 0.087, "asymmetry": 0.93, "isotope": "55Mn", "quadrupole_coupling_size_MHz": 0.697, "highest_NQR_line_MHz": 0.187}, "Ir": {"Vzz_1e21_V_per_m2": -2.51, "asymmetry": 0.93, "Vzz_axis": "at right angles to c", "isotope": "191Ir", "quadrupole_coupling_size_MHz": 49.5, "highest_NQR_line_MHz": 28.1}, "Ga": {"Vzz_1e21_V_per_m2": 0.111, "asymmetry": 0.0, "isotope": "69Ga", "quadrupole_coupling_size_MHz": 0.459, "highest_NQR_line_MHz": 0.23}, "Al": {"Vzz_1e21_V_per_m2": -0.037, "asymmetry": 0.0, "isotope": "27Al", "quadrupole_coupling_size_MHz": 0.133, "highest_NQR_line_MHz": 0.04}}}, "ground_state": {"method": "r²SCAN", "program": "dft", "energy_above_hull_meV_per_atom": 55, "magnetic_order": "none"}, "notes_on_the_results": {"notes": ["By Löwdin's projections in the DFT code, Ir's d orbitals hold 7.96 electrons, and dxy + dx²−y² − (dxz + dyz)/2 − dz² is −0.01, with z along the axis of Vzz. These counts move charge from anions to cations, so they compare only between sites with like neighbours, and to about 0.03 electron. A positive imbalance makes Vzz more positive, but uneven p orbitals, which aren't counted, often outweigh it.", "The gradient at Ir is less sure than the known error says.", "Where the asymmetry is near 1, Vzz's sign and axis say little."]}, "run_times": {"this_property": ["r²SCAN single point with electric field gradients (8 atoms, 360 k-points): 17 s on 4 vCPUs (Intel Xeon).", "r²SCAN single point (8 atoms, 360 k-points): 21 s on 4 vCPUs (AMD EPYC).", "Together these used 2.5 vCPU-minutes."]}}